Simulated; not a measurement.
{"formula": "K2LaBiTe4", "space_group": "P2/m", "property": "spin–orbit splittings at the band edges", "method": {"name": "r²SCAN with spin–orbit coupling", "program": "dft", "known_error": "In our tests on 11 semiconductors with no atom heavier than tellurium, r²SCAN's split-off energies were typically 5% under the measured ones (in Carrier and Wei, arXiv:cond-mat/0403409), while its gaps are usually too narrow, and its spin splittings have had only one test against measurement (Sakano et al., arXiv:1205.3005)."}, "notes": ["The bands, and so the gap, were made self-consistent with spin–orbit coupling, with no atom moved.", "The crystal has an inversion, which with time reversal keeps every level twofold, so no band's spins are split.", "Coordinates of k are in the reciprocal axes of the conventional cell.", "The remaining notes are on the crystal's structure and ground state.", "Without spin–orbit coupling, the gap in r²SCAN+rVV10 of a compound of Pb, Bi or Po can be far wider than the real one, as it is in PbTe and Bi₂Te₃.", "With spin–orbit coupling a gap in r²SCAN+rVV10 is usually too narrow, so it needn't be nearer the real one than the gap without."], "caution": "Some of these results are doubtful; see the notes after them.", "structure": {"cell": {"a": 8.001, "b": 4.612, "c": 8.545, "beta": 108.18}, "sites": [["K", "1a", 0, 0, 0], ["K", "1e", 0.5, 0.5, 0], ["La", "1f", 0, 0.5, 0.5], ["Bi", "1g", 0.5, 0, 0.5], ["Te", "2m", 0.2456, 0, 0.7196], ["Te", "2n", 0.267, 0.5, 0.2833]], "relaxed_in": "r²SCAN+rVV10", "starting_structure": "a calculated one from the Alexandria database"}, "values": {"r²SCAN_gap_without_the_coupling_eV": 1.81, "r²SCAN_gap_with_the_coupling_eV": 1.17, "valence_top_at": "Γ", "conduction_bottom_at": "zone-boundary point k = (0.5, 0, 0)", "valence_spin_splitting_meV": 0, "valence_spin_splitting_coefficient_α_eV_Å": 0, "conduction_spin_splitting_meV": 0, "conduction_spin_splitting_coefficient_α_eV_Å": 0}, "ground_state": {"method": "r²SCAN+rVV10", "program": "dft", "energy_above_hull_meV_per_atom": 11, "magnetic_order": "none"}, "notes_on_the_results": {"notes": ["Without the coupling, the valence edge at Γ has three levels within 253 meV. With it, the second pair of levels there lies 164 meV lower than the first, and the third 536 meV lower. The closest fit to one threefold level has a split-off energy of 410 meV. That doesn't count as a value, since without the coupling another level lies only 235 meV beyond them, and may be among those pairs.", "Without the coupling, the conduction edge isn't a threefold level that lies clear of the other bands, so it gets no split-off energy."]}, "run_times": {"this_property": ["r²SCAN single point, 2 runs (8 atoms): 5 s (32 k-points) and 12 s (140 k-points) on 4 vCPUs (AMD EPYC).", "r²SCAN single point with band energies, 2 runs (8 atoms, 32 k-points): 12 s (bands at 37 k-points) and 26 s (bands at 88 k-points) on 4 vCPUs.", "r²SCAN+SOC single point with band energies (8 atoms, 32 k-points, with a search for the band edges over many further k-points): 16 s on 16 vCPUs (Intel Xeon).", "Together these used 7.9 vCPU-minutes."]}}